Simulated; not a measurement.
{"material": "NiZnSb", "space_group": "F-43m (216)", "method": "Plane-wave PAW DFT in our DFT code, on a perfect, fully ordered crystal, which may really be disordered, or stable only at another pressure or temperature. The main method, r²SCAN, relaxed it at 0 K within its space group, and searched its primitive cell for a lower electronic or magnetic state. Its Fermi surface is in r²SCAN, PBEsol, LAK (the meta-GGA of Lebeda, Aschebrock and Kümmel), HSE06 and r²SCAN with spin–orbit coupling, all from that structure and any moments, with no further search. Spin–orbit coupling is left out unless it's named. The interpolated bands were cut into sheets at a row of energies, for a thermal mean at 295 K, and Chambers's formula was summed over the electrons' semiclassical orbits on them, without magnetic breakdown. Except in any section on phonons, the scattering isn't calculated. Every state is assumed to have either the same mean free path λ or the same relaxation time, whose size then cancels from the weak-field Hall coefficient.", "definitions": "The Hall tensor R is that of E = (R B) × J, and is negative for electrons. Its mean is a third of its trace. The Hall density is 1/|eR|, from that mean, and counts the carriers only for a single round pocket. ρλ is the resistivity times an equal path, and its mean is that of the mean conductivity. The Hall mobility is the size of the mean R over the mean resistivity, so in an anisotropic metal it mixes directions. It's left out where the anisotropy is extreme, or puts it above the mobility for every choice of axes. The ballistic conductance is per area of the named plane. x lies along a, y in the plane of a and b, and z at right angles to both.", "tests": "Our tests, as shares of a Hall tensor's largest component (or of 0.5e-10 m³/C, if that is more), for assumed scattering: in the main method, finer meshes and sheets moved about 4,000 metals' tensors at 0 K by a median 0.3%, about one in 100 by over 10%, and the worst by 56%. Our own sum over the triangles stands in for the orbits where the usual sheets failed, where ρλ differs over tenfold between directions, or where the tensors at 0 and 295 K lie very far apart. In PBEsol, VASP with BoltzTraP2 repeated 131 cells of up to 8 atoms within a median 2.5% for equal paths and 5% for equal times, though a tenth were over about 20% off, and the worst 73%. The finer settings moved the mean transverse magnetoresistance at 100 T nm by a median 0.3% of itself and up to 20%, where it's over 0.001%. HSE06's k-mesh is twice as coarse as the others', and neither it nor the phonons' meshes were tested.", "lab_check": "Our Hall coefficients missed their lab check, which was fixed beforehand for equal paths. In 15 nonmagnetic compounds at room temperature, two of them silicides and none an aluminide, the main method's differed from the measured ones by a median 59%, with one sign wrong, and 5 of 14 elements' signs were wrong too. For equal times the compounds' differed by 57%, with no sign wrong. With the phonons' own scattering they differed by 39%, with no sign wrong, in the 14 that gave a value. Most of the measurements are of films or were read off figures, and three doubtful ones were left out. Other studies of three of our worst misses, which we looked for only afterwards, differ from those used by up to tenfold and lie nearer to ours, so these figures may overstate our errors up to twofold.", "doubts": ["Some of these results are doubtful; see the notes after them."], "with_the_phonons'_scattering": {"method": "The linearised Boltzmann equation was solved at 295 K, at each functional's own 0 K lattice and without spin–orbit coupling, with harmonic phonons and their couplings from density-functional perturbation theory. It leaves out thermal expansion, anharmonicity, defects and all other scattering. The mean free path is ρλ over the resistivity, averaged over three axes.", "by_method": {"r²SCAN": {"Hall_coefficient_1e-10_m3_C": 1.42, "resistivity_uohm_cm": 7.7, "mean_free_path_nm": 12.8, "Hall_mobility_cm2_V_s": 18.0, "cell_lengths_A": [5.882, 5.882, 5.882]}, "PBEsol": {"Hall_coefficient_1e-10_m3_C": 1.27, "resistivity_uohm_cm": 7.64, "mean_free_path_nm": 12.8, "Hall_mobility_cm2_V_s": 17.0, "cell_lengths_A": [5.854, 5.854, 5.854]}, "RPBE": {"Hall_coefficient_1e-10_m3_C": 1.3, "resistivity_uohm_cm": 10.2, "mean_free_path_nm": 10.2, "Hall_mobility_cm2_V_s": 13.0, "cell_lengths_A": [6.016, 6.016, 6.016]}}, "the_resistivity's_lab_check": "This method missed its lab check. At room temperature the main method differed from the measured phonon-limited resistivities of 10 compounds by a factor of 1.6 on average (7 too low). Studies of one compound can differ by 70%. It differed from 16 less certain values, most of which include defects' resistance, by a factor of 1.9 on average (15 too low)."}, "Hall_coefficient_at_295_K_for_assumed_scattering_1e-10_m3_C": {"r²SCAN": {"equal_mean_free_paths": 1.89, "equal_relaxation_times": 1.36}, "PBEsol": {"equal_mean_free_paths": 1.82, "equal_relaxation_times": 1.29}, "LAK": {"equal_mean_free_paths": 1.96, "equal_relaxation_times": 1.44}, "HSE06": {"equal_mean_free_paths": 1.88, "equal_relaxation_times": 1.36}, "r²SCAN with spin–orbit coupling": {"equal_mean_free_paths": 1.95, "equal_relaxation_times": 1.32}}, "its_mean_for_equal_paths": {"sign": "All 5 methods with a value have it positive, though they share that assumption.", "range_across_methods_1e-10_m3_C": 0.14, "as_percent_of_their_mean_size": 7.4}, "from_that_mean": {"r²SCAN": {"sign": "as of holes", "Hall_density_1e22_per_cm3": 3.31, "Hall_density_per_atom": 0.561, "Hall_mobility_for_each_nm_of_path_cm2_V_s": 1.91}, "PBEsol": {"sign": "as of holes", "Hall_density_1e22_per_cm3": 3.42, "Hall_density_per_atom": 0.581, "Hall_mobility_for_each_nm_of_path_cm2_V_s": 1.84}, "LAK": {"sign": "as of holes", "Hall_density_1e22_per_cm3": 3.19, "Hall_density_per_atom": 0.541, "Hall_mobility_for_each_nm_of_path_cm2_V_s": 1.98}, "HSE06": {"sign": "as of holes", "Hall_density_1e22_per_cm3": 3.32, "Hall_density_per_atom": 0.563, "Hall_mobility_for_each_nm_of_path_cm2_V_s": 1.9}, "r²SCAN with spin–orbit coupling": {"sign": "as of holes", "Hall_density_1e22_per_cm3": 3.2, "Hall_density_per_atom": 0.542, "Hall_mobility_for_each_nm_of_path_cm2_V_s": 1.95}}, "by_band_in_r²SCAN_for_equal_paths": {"about": "The bands near the Fermi level, upwards in energy, but for those with next to no part. Two that a screw axis sticks together on a face of the zone count as one.", "bands": [{"percent_of_the_conductivity": 9.6, "part_of_the_mean_Hall_coefficient_1e-10_m3_C": 0.458}, {"percent_of_the_conductivity": 38.0, "part_of_the_mean_Hall_coefficient_1e-10_m3_C": 1.02}, {"percent_of_the_conductivity": 52.4, "part_of_the_mean_Hall_coefficient_1e-10_m3_C": 0.405}]}, "magnetoresistance": {"about": "The rise of the resistivity in a field, in % and to no finer than 0.001, for equal paths. It depends only on the field times the path. A mean is over fields and currents along x, y and z. These values have no lab check.", "transverse_mean": {"r²SCAN": {"100 T nm": 0.61, "1000 T nm": 19.0}, "PBEsol": {"100 T nm": 0.66, "1000 T nm": 20.0}, "LAK": {"100 T nm": 0.58, "1000 T nm": 18.0}, "HSE06": {"100 T nm": 0.56, "1000 T nm": 18.0}, "r²SCAN with spin–orbit coupling": {"100 T nm": 0.5, "1000 T nm": 18.0}}, "longitudinal_mean": {"r²SCAN": {"100 T nm": 0.6, "1000 T nm": 16.0}, "PBEsol": {"100 T nm": 0.69, "1000 T nm": 17.0}, "LAK": {"100 T nm": 0.54, "1000 T nm": 16.0}, "HSE06": {"100 T nm": 0.54, "1000 T nm": 16.0}, "r²SCAN with spin–orbit coupling": {"100 T nm": 0.46, "1000 T nm": 16.0}}}, "Fermi_surface": {"r²SCAN": {"rho_lambda_1e-16_ohm_m2": 9.86, "mean_speed_1e5_m_s": 9.21, "ballistic_conductance_1e15_S_m2": {"(001)": 0.753, "(110)": 0.741, "(111)": 0.783}}, "PBEsol": {"rho_lambda_1e-16_ohm_m2": 9.88, "mean_speed_1e5_m_s": 8.88, "ballistic_conductance_1e15_S_m2": {"(001)": 0.754, "(110)": 0.742, "(111)": 0.779}}, "LAK": {"rho_lambda_1e-16_ohm_m2": 9.89, "mean_speed_1e5_m_s": 9.21, "ballistic_conductance_1e15_S_m2": {"(001)": 0.748, "(110)": 0.737, "(111)": 0.784}}, "HSE06": {"rho_lambda_1e-16_ohm_m2": 9.88, "mean_speed_1e5_m_s": 11.2, "ballistic_conductance_1e15_S_m2": {"(001)": 0.75, "(110)": 0.741, "(111)": 0.783}}, "r²SCAN with spin–orbit coupling": {"rho_lambda_1e-16_ohm_m2": 10.0, "mean_speed_1e5_m_s": 9.01, "ballistic_conductance_1e15_S_m2": {"(001)": 0.738, "(110)": 0.731, "(111)": 0.775}}}, "at_0_K": {"Hall_coefficient_1e-10_m3_C": {"r²SCAN": {"equal_mean_free_paths": 1.88, "equal_relaxation_times": 1.36}}, "largest_change_of_a_component_with_finer_meshes_and_sheets_in_r²SCAN": {"equal_mean_free_paths": {"1e-10_m3_C": 0.002, "percent_of_the_largest_component": 0.1}, "equal_relaxation_times": {"1e-10_m3_C": 0.001, "percent_of_the_largest_component": 0.0}}}, "copper_calculated_likewise": {"Hall_coefficient_at_295_K_1e-10_m3_C": {"with_the_phonons'_scattering": {"r²SCAN": -0.399, "PBEsol": -0.389, "RPBE": -0.477}, "equal_mean_free_paths": {"r²SCAN": -0.357, "PBEsol": -0.358, "LAK": -0.35, "HSE06": -0.375}, "equal_relaxation_times": {"r²SCAN": -0.452, "PBEsol": -0.453, "LAK": -0.444, "HSE06": -0.472}}, "transverse_magnetoresistance_at_100_T_nm_percent": {"r²SCAN": 0.027, "PBEsol": 0.027, "LAK": 0.027, "HSE06": 0.028}}, "structure_in_r²SCAN": {"conventional_cell": {"lengths_A": [5.882, 5.882, 5.882], "angles_deg": [90.0, 90.0, 90.0]}, "primitive_vectors_A": [[0.0, 2.941, 2.941], [2.941, 0.0, 2.941], [2.941, 2.941, 0.0]], "fractional_sites": [["Ni", 0.0, 0.0, 0.0], ["Zn", 0.25, 0.25, 0.25], ["Sb", 0.75, 0.75, 0.75]]}, "notes_on_the_results": {"doubts": ["In HSE06 the program warned of a possible lower state, with a gap or unpaired spins, though true metals can get that warning too. None was searched for."]}, "run_times": ["r²SCAN relaxation of the crystal, with a search for lower electronic states, in our DFT code (3 atoms): 29 s on 32 vCPUs (Intel Xeon).", "r²SCAN Fermi sheets at 295 K, with their orbits in a magnetic field, in our DFT code (3 atoms): 362 s on 16 vCPUs (AMD EPYC 9755).", "r²SCAN Fermi sheets at 0 K, with their orbits in a magnetic field, in our DFT code, 2 runs (3 atoms): 20 to 51 s each on 16 vCPUs (AMD EPYC 9755, Intel Xeon).", "PBEsol Fermi sheets at 295 K, with their orbits in a magnetic field, in our DFT code (3 atoms): 100 s on 16 vCPUs (Intel Xeon).", "LAK Fermi sheets at 295 K, with their orbits in a magnetic field, in our DFT code (3 atoms): 88 s on 16 vCPUs (Intel Xeon).", "HSE06 Fermi sheets at 295 K, with their orbits in a magnetic field, in our DFT code (3 atoms): 129 s on 16 vCPUs (AMD EPYC 9755).", "r²SCAN with spin–orbit coupling Fermi sheets at 295 K, with their orbits in a magnetic field, in our DFT code (3 atoms): 106 s on 16 vCPUs (Intel Xeon).", "r²SCAN phonons and their Hall coefficient, in our DFT code (3 atoms): 287 s on 32 vCPUs (AMD EPYC).", "PBEsol relaxation of the crystal, with a search for lower electronic states, in our DFT code (3 atoms): 20 s on 32 vCPUs (Intel Xeon).", "PBEsol phonons and their Hall coefficient, in our DFT code (3 atoms): 384 s on 32 vCPUs (Intel Xeon).", "RPBE relaxation of the crystal, with a search for lower electronic states, in our DFT code (3 atoms): 18 s on 32 vCPUs (AMD EPYC).", "RPBE phonons and their Hall coefficient, in our DFT code (3 atoms): 166 s on 32 vCPUs (AMD EPYC)."]}